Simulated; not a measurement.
{"formula": "CrP4", "space_group": "C2/c", "property": "relaxed structure and ground state", "method": {"name": "rev-vdW-DF2", "program": "VASP 6.6.1", "in_general": "The crystal is relaxed with density functional theory in VASP, a plane-wave PAW code, using rev-vdW-DF2, a nonlocal van der Waals functional, with spin. DFT starts from a learned potential's guess (PET-MAD or PET-OMat) where that lies near the starting structure, and from the starting structure too where the guess goes far. A few collinear magnetic orders are tried wherever a moment survives, and the relaxation keeps the starting symmetry unless such an order lowers it. All this is at 0 K, for perfectly ordered crystals, without zero-point energy, spin–orbit coupling or a Hubbard U. VASP gives the energies, forces and stresses, and our own optimiser moves the atoms and the cell, with the stress corrected for the finite cutoff."}, "structure": {"cell": {"a": 5.195, "b": 10.731, "c": 5.698, "beta": 110.33}, "sites": [["Cr", "4e", 0, 0.0596, 0.25], ["P", "8f", 0.2268, 0.2823, 0.8086], ["P", "8f", 0.228, 0.4107, 0.3243]], "relaxed_in": "rev-vdW-DF2", "starting_structure": "a calculated one from the Materials Project", "before_relaxation": {"space_group": "C2/c", "cell": {"a": 5.174, "b": 10.696, "c": 5.725, "beta": 110.62}, "sites": [["Cr", "4e", 0, 0.061, 0.25], ["P", "8f", 0.2263, 0.2801, 0.8097], ["P", "8f", 0.2274, 0.4114, 0.3226]]}}, "values": {"volume_Å3_per_atom": 14.89, "density_g_per_cm3": 3.92, "formation_energy_eV_per_atom": -0.328, "band_gap_eV": 0.0, "magnetic_order": "none"}, "notes_on_the_results": {"notes": ["Relaxed CrP₄: space group C2/c, 10 atoms in the primitive cell, 14.89 Å³ per atom, 3.92 g/cm³", "Neighbours: Cr has 6 P (2 at 2.27, 2 at 2.31 and 2 at 2.37 Å) [CrP₆ octahedron, angles 83 to 96°]. P1 has 3 P (2 at 2.22 and 1 at 2.25 Å) and 1 Cr at 2.31 Å. P2 has 2 P at 2.22 and 2.25 Å and 2 Cr at 2.27 and 2.37 Å. The shortest Cr–Cr distance is 3.12 Å.", "Formation energy: −0.328 eV per atom, from antiferromagnetic bcc Cr (space group Im-3m) and black P (space group Cmce; measured enthalpies usually start from red P or else from white P, which lies higher).", "Magnetism: no moments. No lower state came from starting with parallel or opposed spins.", "Band gap (rev-vdW-DF2): none, as the valence and conduction bands overlap, by at least 0.19 eV. The density of states at the Fermi level, averaged over about 0.1 eV, is 0.15 per eV per atom."]}, "run_times": {"this_calculation": ["VASP, rev-vdW-DF2 single point, 13 runs (10 atoms): from 35 s (36 k-points, spin-polarised, light settings) to 3.9 min (180 k-points, spin-polarised, light settings) on 16 vCPUs, summing to 25 min.", "VASP, rev-vdW-DF2 single point, 10 runs (20 atoms, spin-polarised, light settings): from 2.7 min (90 k-points) to 5.0 min (96 k-points) on 32 vCPUs, summing to 36 min.", "The learned potential PET-OMat, finite-difference Hessian to precondition DFT's relaxation, 3 runs (10 atoms): 8 to 11 s each on 4 vCPUs (AMD EPYC), summing to 30 s.", "VASP, rev-vdW-DF2 relaxation, 3 runs (10 atoms): from 6.6 min (180 k-points, 6 steps) to 17 min (120 k-points, spin-polarised, 8 steps) on 16 vCPUs, summing to 39 min.", "VASP, rev-vdW-DF2 single point with band energies (10 atoms, 320 k-points, bands at 1,126 k-points): 8.7 min on 16 vCPUs (AMD EPYC).", "Together these used 39 vCPU-hours."]}}